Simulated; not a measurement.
{"material": "bilayer GePSe", "family": "van der Waals bilayers", "design": {"layer": "GePSe"}, "joint": "bilayer GePSe", "method": "Two layers in vacuum, at 0 K, with their atoms and lattice relaxed in r²SCAN+rVV10 (PAW, 500 eV, and 700 eV for the lattice). They are also pressed up to 1.2 Å closer and relaxed again, and the lower minimum is kept. Stiffnesses are those between the layers' centres of mass, with each plane of atoms free to move as a whole, and that for shear is the mean of two directions. The parted layers keep the joint's lattice. Where a crystal has two unlike gaps that alternate, only one is calculated. Band gaps are found on a k-mesh, where any spin–orbit shift is r²SCAN's, and any shift to HSE06 is interpolated from a mesh that may be coarser. Energies and forces have no spin–orbit coupling or dipole correction. No other stacking, magnetic order or charge-density wave is sought.", "check_against_measurements": {"summary": "Against the shear modes of few-layer graphene, hBN and 18 stacks of chalcogenides, measured by Raman scattering or pump and probe, the mean shear stiffness was 38% off in a change between two of them, and it met the check's bar only without Bi₂Te₃ (Zhao et al., 2014), which had been set aside beforehand. It was too low in every case, and by 26 to 62% in the tellurides, among them MnBi₂Te₄ (Bartram et al., 2022), the only magnet or ternary, and one crystal's softer direction was threefold off (Froehlicher et al., 2017). Against breathing modes the normal stiffness was too low in 17 of 20 crystals, and most of its error is from Bi₂Te₃ and MnBi₂Te₄, whose measurements others contradict. The gap was 0.15 Å wider on average than 26 bulk crystals' (Crystallography Open Database), or 0.08 Å without the four whose outermost atoms are pnictogens. The work of separation missed its bar, and at 0.19 J/m² off in a change did no better than predicting none.", "properties": {"shear stiffness": {"bar": "met", "least_change_taken_as_resolved": "40%"}, "normal stiffness": {"bar": "missed, with an error in a change of 76% on all 20 crystals, against a bar of 28%, and 104% for predicting no change", "least_change_taken_as_resolved": "80%"}, "gap between the layers": {"bar": "missed, with an error in a change of 0.33 Å, against a bar of 0.15, and 0.64 for predicting no change", "least_change_taken_as_resolved": "0.35 Å"}}, "failed": {"work of separation": "an error in a change of 0.19 J/m², against a bar of 0.10 and 0.19 for predicting no change"}}, "start": "The layers began as they lie in a library's structure of the crystal, which a learned potential had relaxed. The library doesn't list that structure as measured. Their gap began at 2.64 Å. Once relaxed, they were pressed 1.2 Å closer and relaxed again, which led to the same energy, within 0.002 J/m².", "spins": "The calculation has no spin polarisation.", "k_mesh": [11, 6], "values": {"normal_stiffness_GPa_per_nm": 42.4, "breathing_mode_per_cm": 31.0, "breathing_mode_share_of_rigid_motion": 1.0, "shear_stiffness_GPa_per_nm": 19.6, "shear_modes_per_cm": [12.8, 26.9], "gap_between_outermost_nuclei_angstrom": 2.577, "nearest_atoms": "Se–Se", "nearest_distance_angstrom": 3.57, "work_of_separation_J_per_m2": 0.257, "rigid_pull_angstrom_and_J_per_m2": [[-0.356, 0.0371], [-0.176, 0.0078], [0.004, 0.0], [0.184, 0.0064], [0.364, 0.0215], [0.544, 0.0412], [0.724, 0.0628], [0.904, 0.0845], [1.084, 0.1051]], "one_layer_as_it_lies_in_the_joint": {"method": "HSE06 plus r²SCAN's spin–orbit shift", "band_gap_eV": 2.63}, "bilayer": {"method": "HSE06 plus r²SCAN's spin–orbit shift", "band_gap_eV": 2.49}}, "structure_before_relaxing": {"lattice_angstrom": [[5.0254, 0.0, 0.0], [0.0, 10.099, 0.0], [0.0, 0.0, 25.92]], "symbols": ["Ge", "Se", "Se", "P", "P", "Ge", "Ge", "Se", "P", "Se", "P", "Ge", "Ge", "Se", "P", "Se", "P", "Ge", "Ge", "P", "Se", "P", "Se", "Ge"], "positions_angstrom": [[3.769, 0.0, 10.196], [2.913, 1.692, 11.638], [4.625, 8.407, 11.638], [2.073, 9.341, 8.675], [0.44, 0.758, 8.675], [1.465, 2.525, 9.895], [1.047, 7.574, 9.895], [2.913, 3.357, 8.153], [0.44, 4.292, 11.116], [4.625, 6.742, 8.153], [2.073, 5.807, 11.116], [3.769, 5.049, 9.595], [1.256, 0.0, 15.724], [0.401, 1.692, 14.282], [2.953, 0.758, 17.245], [2.112, 8.407, 14.282], [4.585, 9.341, 17.245], [3.978, 2.525, 16.025], [3.56, 7.574, 16.025], [2.953, 4.292, 14.804], [0.401, 3.357, 17.767], [4.585, 5.807, 14.804], [2.112, 6.742, 17.767], [1.256, 5.049, 16.325]], "layer": [0, 0, 0, 0, 0, 0, 0, 0, 0, 0, 0, 0, 1, 1, 1, 1, 1, 1, 1, 1, 1, 1, 1, 1]}, "structure": {"lattice_angstrom": [[4.9313, -0.0056, 0.0], [-0.0114, 9.9172, 0.0], [0.0, 0.0, 25.92]], "symbols": ["Ge", "Se", "Se", "P", "P", "Ge", "Ge", "Se", "P", "Se", "P", "Ge", "Ge", "Se", "P", "Se", "P", "Ge", "Ge", "P", "Se", "P", "Se", "Ge"], "positions_angstrom": [[3.699, -0.004, 10.248], [2.826, 1.651, 11.67], [4.56, 8.258, 11.67], [2.037, 9.168, 8.716], [0.418, 0.746, 8.716], [1.418, 2.479, 9.941], [1.037, 7.436, 9.941], [2.806, 3.321, 8.206], [0.413, 4.206, 11.18], [4.58, 6.587, 8.206], [2.041, 5.709, 11.18], [3.693, 4.954, 9.643], [1.233, -0.001, 15.668], [0.36, 1.654, 14.246], [2.883, 0.743, 17.2], [2.094, 8.261, 14.246], [4.502, 9.165, 17.2], [3.883, 2.476, 15.975], [3.502, 7.433, 15.975], [2.879, 4.203, 14.736], [0.34, 3.324, 17.71], [4.507, 5.706, 14.736], [2.114, 6.59, 17.71], [1.227, 4.957, 16.273]], "layer": [0, 0, 0, 0, 0, 0, 0, 0, 0, 0, 0, 0, 1, 1, 1, 1, 1, 1, 1, 1, 1, 1, 1, 1]}, "run_times": ["r²SCAN+rVV10 relaxation of the lattice in the DFT code, 2 runs (24 atoms): 427 to 796 s each on 16 vCPUs (AMD EPYC).", "r²SCAN+rVV10 relaxation, 3 runs (12 to 24 atoms): 37 to 93 s each on 16 vCPUs (AMD EPYC, Intel Xeon).", "r²SCAN+rVV10 single points, 13 runs (24 atoms): 90 to 1,548 s each on 16 vCPUs (AMD EPYC, Intel Xeon).", "r²SCAN+rVV10 band edges, 4 runs (12 to 24 atoms): 34 to 55 s each on 16 vCPUs (AMD EPYC, Intel Xeon).", "r²SCAN spin–orbit band edges (12 atoms): 536 s on 16 vCPUs (Intel Xeon).", "HSE06 band edges, 2 runs (12 to 24 atoms): 395 to 1,603 s each on 16 vCPUs (AMD EPYC, Intel Xeon).", "r²SCAN spin–orbit band edges (24 atoms): 199 s on 60 vCPUs (AMD EPYC)."]}